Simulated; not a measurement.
{"formula": "Sc5TaIr6", "space_group": "Immm", "property": "Bader charges", "method": {"name": "r²SCAN, with Bader's analysis of the density", "program": "our DFT code", "known_error": "In our tests on over 100 crystals, our DFT code's and VASP's mean charges of an element differed by 0.01 e in the median, and by about 0.3 e at most, in perchlorates, where our DFT code's match a calculation with all the electrons."}, "notes": ["Sites are numbered by element in the order of the structure's list, and are given only where an element's atoms differ by 0.05 e or more.", "A Bader charge is not an oxidation state: in a salt it's usually smaller, and in an alloy it also counts how the atoms share the space.", "Our own script averages the atoms' charges, and gives any maximum of the density on a bond between two like atoms of a non-metal or metalloid to those atoms.", "Electrons between the atoms, as in an electride, count as an atom's unless the density has a maximum there.", "The values leave out spin–orbit coupling."], "values": {"mean_charges_e": {"Sc": 1.63, "Ta": 1.61, "Ir": -1.63}, "charges_of_unlike_sites_e": {"Ir1": -1.58, "Ir2": -1.65}, "mean_basin_volumes_Å3": {"Sc": 9.5, "Ta": 12.4, "Ir": 23.2}}, "structure": {"cell": {"a": 4.41, "b": 6.851, "c": 13.183}, "sites": [["Sc", "2a", 0, 0, 0], ["Sc", "4i", 0, 0, 0.3279], ["Sc", "4j", 0.5, 0, 0.1629], ["Ta", "2d", 0.5, 0, 0.5], ["Ir", "4h", 0, 0.2315, 0.5], ["Ir", "8l", 0, 0.2587, 0.1631]], "relaxed_in": "r²SCAN", "starting_structure": "a calculated one from the Alexandria database"}, "ground_state": {"method": "r²SCAN", "program": "our DFT code", "energy_above_hull_meV_per_atom": 28, "magnetic_order": "none"}, "run_times": {"this_property": ["Our DFT code, r²SCAN single point with Bader charges (12 atoms, 480 k-points): 16 s on 16 vCPUs (AMD EPYC)."]}}